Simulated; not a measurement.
{"series": "Loss of an alkene from OEt in M(OEt)3, in the gas", "what_changes": "the central atom, M", "about": "These values are gathered from the members' own records, and the series may have further members that aren't given here. A pair of members is compared in the methods that have both. The methods disagree on it if two put it in opposite orders, each by more than any stated margin, and it's otherwise too close to tell if one is within that margin. Signs are counted likewise. A percentage is null where the mean size is within the margin. Agreement between methods doesn't show that they're right.", "quantities": [{"quantity": "the reaction's enthalpy at 298 K, in kJ/mol", "methods_and_checks": ["Single points, in Gaussian bases, on PBE0-D3(BJ) structures, with shared vibrational and spin–orbit terms. CCSD(T) is in a triple-zeta basis, with MP2's correction to quadruple zeta. A member may never have been made. The check that follows covers only the members that are marked as within it. On 16 measured enthalpies of reductive elimination (of H2, CH4, SiH4 or a halogen, mostly from groups 13 and 14), ωB97M-V is off by a mean of 11 kJ/mol (3.7%), and passes the marks that were set beforehand."], "members": [{"member": "Sc(OEt)3", "ωB97M-V": 58.7, "PBE0-D3(BJ)": 74.4, "r²SCAN-D4": 68.3, "ωB97M(2)": 61.5, "CCSD(T)": 56.5}, {"member": "Y(OEt)3", "ωB97M-V": 56.3, "PBE0-D3(BJ)": 71.8, "r²SCAN-D4": 64.9, "ωB97M(2)": 58.7, "CCSD(T)": 53.5}, {"member": "La(OEt)3", "ωB97M-V": 56.8, "PBE0-D3(BJ)": 72.9, "r²SCAN-D4": 66.3, "ωB97M(2)": 59.5, "CCSD(T)": 54.0}, {"member": "Lu(OEt)3", "ωB97M-V": 56.2, "PBE0-D3(BJ)": 71.3, "r²SCAN-D4": 64.7, "ωB97M(2)": 59.0, "CCSD(T)": 53.6}, {"member": "B(OEt)3", "ωB97M-V": 58.8, "PBE0-D3(BJ)": 69.3, "r²SCAN-D4": 63.9, "ωB97M(2)": 59.8, "CCSD(T)": 53.8}, {"member": "Al(OEt)3", "ωB97M-V": 51.2, "PBE0-D3(BJ)": 64.0, "r²SCAN-D4": 57.3, "ωB97M(2)": 51.5, "CCSD(T)": 45.1}, {"member": "Ga(OEt)3", "ωB97M-V": 52.7, "PBE0-D3(BJ)": 64.8, "r²SCAN-D4": 59.6, "ωB97M(2)": 54.0, "CCSD(T)": 48.1}, {"member": "In(OEt)3", "ωB97M-V": 52.8, "PBE0-D3(BJ)": 65.9, "r²SCAN-D4": 60.8, "ωB97M(2)": 54.5, "CCSD(T)": 49.1}, {"member": "P(OEt)3", "ωB97M-V": 61.9, "PBE0-D3(BJ)": 73.7, "r²SCAN-D4": 67.2, "ωB97M(2)": 63.8, "CCSD(T)": 58.0}, {"member": "As(OEt)3", "ωB97M-V": 52.9, "PBE0-D3(BJ)": 65.3, "r²SCAN-D4": 60.0, "ωB97M(2)": 56.0, "CCSD(T)": 50.7}, {"member": "Sb(OEt)3", "ωB97M-V": 54.1, "PBE0-D3(BJ)": 65.6, "r²SCAN-D4": 59.0, "ωB97M(2)": 56.1, "CCSD(T)": 51.2}, {"member": "Bi(OEt)3", "ωB97M-V": 54.1, "PBE0-D3(BJ)": 66.2, "r²SCAN-D4": 59.2, "ωB97M(2)": 56.8, "CCSD(T)": 51.8}], "agreement": {"margin": 4.0, "all methods": {"on_each_member's_sign": {"agree": 12, "disagree": 0}, "on_each_pair's_order": {"agree": 18, "disagree": 0, "too_close_to_tell": 48}}, "PBE0-D3(BJ) against ωB97M-V": {"on_each_member's_sign": {"agree": 12, "disagree": 0}, "on_each_pair's_order": {"agree": 18, "disagree": 0, "too_close_to_tell": 48}, "mean_difference": 13.2, "mean_absolute_difference_as_percent_of_the_mean_size": 23.8, "mean_absolute_difference_in_changes_between_members_as_percent_of_their_mean_size": null}, "r²SCAN-D4 against ωB97M-V": {"on_each_member's_sign": {"agree": 12, "disagree": 0}, "on_each_pair's_order": {"agree": 20, "disagree": 0, "too_close_to_tell": 46}, "mean_difference": 7.06, "mean_absolute_difference_as_percent_of_the_mean_size": 12.7, "mean_absolute_difference_in_changes_between_members_as_percent_of_their_mean_size": null}, "ωB97M(2) against ωB97M-V": {"on_each_member's_sign": {"agree": 12, "disagree": 0}, "on_each_pair's_order": {"agree": 22, "disagree": 0, "too_close_to_tell": 44}, "mean_difference": 2.06, "mean_absolute_difference_as_percent_of_the_mean_size": 3.7, "mean_absolute_difference_in_changes_between_members_as_percent_of_their_mean_size": null}, "CCSD(T) against ωB97M-V": {"on_each_member's_sign": {"agree": 12, "disagree": 0}, "on_each_pair's_order": {"agree": 21, "disagree": 0, "too_close_to_tell": 45}, "mean_difference": -3.42, "mean_absolute_difference_as_percent_of_the_mean_size": 6.2, "mean_absolute_difference_in_changes_between_members_as_percent_of_their_mean_size": null}}}, {"quantity": "the saddle point's enthalpy over the separate reactants at 298 K, in kJ/mol", "methods_and_checks": ["Single points, in Gaussian bases, on PBE0-D3(BJ) structures, with shared vibrational and spin–orbit terms. CCSD(T) is in a triple-zeta basis, with MP2's correction to quadruple zeta. A member may never have been made. The check that follows covers only the members that are marked as within it. A check on 9 measured activation energies (of β-hydride elimination from alkyls of B, Al and Ga, and of the decay of SiH4, Si2H6 and GeH4) missed its marks, as only 5 gave a saddle in PBE0. With ωB97M-V added for such saddles, 9 of the same cases give one, and ωB97M-V is off by a mean of 10 kJ/mol (6.3%), and most on Si2H6, whose saddle lies under its products. Its changes between like molecules are 83% off, and too few are clear for a verdict."], "members": [{"member": "Sc(OEt)3", "ωB97M-V": 276.7, "PBE0-D3(BJ)": 273.5, "r²SCAN-D4": 262.4, "ωB97M(2)": 279.0, "CCSD(T)": 282.2}, {"member": "Y(OEt)3", "ωB97M-V": 276.6, "PBE0-D3(BJ)": 273.6, "r²SCAN-D4": 266.1, "ωB97M(2)": 279.0, "CCSD(T)": 280.5}, {"member": "La(OEt)3", "ωB97M-V": 273.4, "PBE0-D3(BJ)": 270.9, "r²SCAN-D4": 264.7, "ωB97M(2)": 275.8, "CCSD(T)": 276.3}, {"member": "Lu(OEt)3", "ωB97M-V": 274.8, "PBE0-D3(BJ)": 271.8, "r²SCAN-D4": 264.7, "ωB97M(2)": 277.1, "CCSD(T)": 278.5}, {"member": "B(OEt)3", "ωB97M-V": 272.5, "PBE0-D3(BJ)": 268.1, "r²SCAN-D4": 252.5, "ωB97M(2)": 274.7, "CCSD(T)": 276.9}, {"member": "Al(OEt)3", "ωB97M-V": 265.1, "PBE0-D3(BJ)": 262.0, "r²SCAN-D4": 247.6, "ωB97M(2)": 265.8, "CCSD(T)": 268.5}, {"member": "Ga(OEt)3", "ωB97M-V": 257.4, "PBE0-D3(BJ)": 252.0, "r²SCAN-D4": 237.8, "ωB97M(2)": 257.5, "CCSD(T)": 259.8}, {"member": "In(OEt)3", "ωB97M-V": 253.9, "PBE0-D3(BJ)": 239.5, "r²SCAN-D4": 227.0, "ωB97M(2)": 253.4, "CCSD(T)": 252.7}, {"member": "P(OEt)3", "ωB97M-V": 248.3, "PBE0-D3(BJ)": 242.3, "r²SCAN-D4": 225.3, "ωB97M(2)": 250.5, "CCSD(T)": 252.1}, {"member": "As(OEt)3", "ωB97M-V": 247.3, "PBE0-D3(BJ)": 242.7, "r²SCAN-D4": 227.8, "ωB97M(2)": 248.0, "CCSD(T)": 250.1}, {"member": "Sb(OEt)3", "ωB97M-V": 252.6, "PBE0-D3(BJ)": 246.6, "r²SCAN-D4": 232.0, "ωB97M(2)": 251.5, "CCSD(T)": 253.4}, {"member": "Bi(OEt)3", "ωB97M-V": 252.8, "PBE0-D3(BJ)": 245.6, "r²SCAN-D4": 231.5, "ωB97M(2)": 251.3, "CCSD(T)": 251.9}], "agreement": {"margin": 4.0, "all methods": {"on_each_member's_sign": {"agree": 12, "disagree": 0}, "on_each_pair's_order": {"agree": 46, "disagree": 0, "too_close_to_tell": 20}}, "PBE0-D3(BJ) against ωB97M-V": {"on_each_member's_sign": {"agree": 12, "disagree": 0}, "on_each_pair's_order": {"agree": 48, "disagree": 0, "too_close_to_tell": 18}, "mean_difference": -5.23, "mean_absolute_difference_as_percent_of_the_mean_size": 2.0, "mean_absolute_difference_in_changes_between_members_as_percent_of_their_mean_size": 23.4}, "r²SCAN-D4 against ωB97M-V": {"on_each_member's_sign": {"agree": 12, "disagree": 0}, "on_each_pair's_order": {"agree": 50, "disagree": 0, "too_close_to_tell": 16}, "mean_difference": -17.7, "mean_absolute_difference_as_percent_of_the_mean_size": 6.7, "mean_absolute_difference_in_changes_between_members_as_percent_of_their_mean_size": 47.9}, "ωB97M(2) against ωB97M-V": {"on_each_member's_sign": {"agree": 12, "disagree": 0}, "on_each_pair's_order": {"agree": 48, "disagree": 0, "too_close_to_tell": 18}, "mean_difference": 1.02, "mean_absolute_difference_as_percent_of_the_mean_size": 0.6, "mean_absolute_difference_in_changes_between_members_as_percent_of_their_mean_size": 12.3}, "CCSD(T) against ωB97M-V": {"on_each_member's_sign": {"agree": 12, "disagree": 0}, "on_each_pair's_order": {"agree": 46, "disagree": 0, "too_close_to_tell": 20}, "mean_difference": 2.62, "mean_absolute_difference_as_percent_of_the_mean_size": 1.1, "mean_absolute_difference_in_changes_between_members_as_percent_of_their_mean_size": 17.0}}}]}